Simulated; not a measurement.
{"formula": "La3PS6", "space_group": "Cmc2_1", "property": "relaxed structure and formation energy", "method": {"name": "r²SCAN+rVV10", "program": "dft"}, "notes": ["A learned potential took the relaxation's first steps, and DFT finished it. No distortion of lower symmetry was looked for, except any that an order of spins or orbitals brings, so the crystal may be unstable against one.", "The hull is built from a list of measured and predicted phases of these elements, in the same method. Most of those were relaxed by a learned potential and then loosely by DFT, which in a few left the potential's cell as it was.", "A label such as La1 counts that element's sites, in the structure's order.", "The formation energy is relative to double hcp La, black P (measured enthalpies usually start from red P or else from white P, which lies higher) and orthorhombic S₈.", "Our list of phases has no other structure of this formula, so none was compared.", "The gap in r²SCAN+rVV10 is typically 20 to 30% too narrow, by our tests."], "structure": {"cell": {"a": 10.975, "b": 13.495, "c": 7.263}, "sites": [["La", "4a", 0, 0.1037, 0], ["La", "8b", 0.1888, 0.3972, 0.0626], ["P", "4a", 0, 0.3225, 0.6488], ["S", "4a", 0, 0.281, 0.2038], ["S", "4a", 0, 0.4664, 0.7911], ["S", "8b", 0.153, 0.2478, 0.7661], ["S", "8b", 0.1618, 0.0193, 0.2818]], "relaxed_in": "r²SCAN+rVV10", "before_relaxation": {"source": "a calculated one from the Alexandria database", "space_group": "Cmc2_1", "cell": {"a": 11.015, "b": 13.612, "c": 7.319}, "sites": [["La", "4a", 0, 0.1042, 0], ["La", "8b", 0.1892, 0.3978, 0.0551], ["P", "4a", 0, 0.3173, 0.6479], ["S", "4a", 0, 0.2843, 0.1964], ["S", "4a", 0, 0.4627, 0.7816], ["S", "8b", 0.1538, 0.2453, 0.7687], ["S", "8b", 0.1614, 0.0173, 0.2782]]}}, "values": {"formation_energy_eV_per_atom": -1.892, "energy_above_hull_meV_per_atom": 111, "cohesive_energy_eV_per_atom": 5.36, "band_gap_eV": 2.08, "gap_is_direct": false, "least_direct_gap_eV": 2.13, "density_g_per_cm3": 3.95, "volume_Å3_per_atom": 26.89, "magnetic_order": "none", "dimensions_of_bonding": 3, "is_polar": true, "nearest_neighbours_Å": {"P–S": 2.14, "La–S": 2.79}, "neighbours": {"La1 and La2": "7 S at 2.79 to 3.23 Å", "P": "3 S (2 at 2.14 and 1 at 2.20 Å)", "S1": "3 La (2 at 2.79 and 1 at 2.81 Å)", "S2": "1 P at 2.20 Å and 4 La (2 at 3.01 and 2 at 3.23 Å)", "S3": "1 P at 2.14 Å and 3 La (1 at 2.98, 1 at 3.00 and 1 at 3.08 Å)", "S4": "4 La at 2.82 to 2.94 Å"}, "lowest_mixture_of_other_formulas": [{"formula": "La2S3", "space_group": "Pnma", "share_of_atoms": 0.6, "formation_energy_eV_per_atom": -2.538, "structure_is_from": "the Materials Project"}, {"formula": "LaPS4", "space_group": "I4_1/acd", "share_of_atoms": 0.36, "formation_energy_eV_per_atom": -1.332, "structure_is_from": "the Materials Project"}, {"formula": "P", "share_of_atoms": 0.04}], "energy_above_that_mixture_meV_per_atom": 111}, "notes_on_the_results": {"notes": ["Through its 7 S, La1 shares edges with 8 La and 1 P, and corners with 2 La. Through its 7 S, La2 shares a face with 1 La, edges with 5 La and 1 P, and corners with 5 La and 2 P. Through its 3 S, P shares edges with 3 La, and corners with 4 La.", "No moments survive from a start with parallel spins.", "The band gap is indirect, from a point near k = (0, 0, 0.32) to a point near k = (0, 1, 0.25). The least direct gap lies at a point near k = (0, 0.97, 0.33). Here k is in the reciprocal axes of the conventional cell."], "on_the_method": {"known_error": "On compounds with a large volume per atom in our tests, it missed measured formation enthalpies by 0.06 eV per atom and volumes by 1.7% on average. Its competing phases and elements may have used any of our builds. Put on one zero, their energies agreed within 0.13 meV per atom in nine of ten, but about one magnetic run in fifty ended in another state."}}, "run_times": {"relaxation_and_ground_state": ["The learned potential PET-MAD, first guess at the structure, which DFT may not use (20 atoms): 13 s on 4 vCPUs (AMD EPYC).", "r²SCAN+rVV10 single point (20 atoms, 16 k-points, spin-polarised): 25 s on 4 vCPUs (AMD EPYC).", "r²SCAN+rVV10 single point (20 atoms, 105 k-points): 14 s on 16 vCPUs (AMD EPYC).", "r²SCAN+rVV10 relaxation (20 atoms, 16 k-points, 7 steps): 16 s on 16 vCPUs (AMD EPYC).", "r²SCAN+rVV10 single point with band energies, 3 runs (20 atoms, 24 k-points): from 17 s (bands at 22 k-points) to 23 s (bands at 47 k-points) on 16 vCPUs (AMD EPYC), summing to 58 s.", "Together these used 26 vCPU-minutes."]}}